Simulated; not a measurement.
{"property": "migration barrier of a dopant or an impurity", "host": "HfZrO4", "host_structure": "ordered ferroelectric", "guest": "Li", "defect": "interstitial Li", "charge": 1, "unpaired_electrons": 0, "choice_of_charge": "Only this charge was tried. It needn't be the stable one at a given Fermi level.", "definition": "The highest point of the lowest path that was found on which the guest can travel without end in at least one direction, counted from the defect's lowest form (a form is a relaxed local minimum), at a fixed charge and spin. As for diffusion in equilibrium, the path needn't pass through that form, though a guest that starts there has to get out of it first. The guest may take a host atom's site while that atom stays beside it (within 3.3 Å for the lowest form, unless the path has a lower one, and about 4.7 Å on the way, or 0.3 Å more in the larger cell). It leaves out the energy to form the defect, and any trapping at others.", "method": "Plane-wave PAW DFT in our DFT code, on the host's r²SCAN lattice, with the supercell fixed and all atoms free. Forms were relaxed from many starts and joined by climbing-image elastic bands, in r²SCAN at 420 eV, in 96 sites with one mean-value k-point. The search then went on from its low forms and hops in 240 sites with the Γ point. In all it took 109 relaxations and 67 bands in r²SCAN. r²SCAN's barrier is from single points on the deciding structures, at 520 eV with one mean-value k-point. HSE06's adds to each of those the change from r²SCAN to HSE06 in the 96-site cell, where both relaxed the forms and the bands. HSE06 had no search of its own. The barrier has no spin polarisation. Single points at 420 eV, with the searches' k-points, then tested the lowest form and the highest saddle against r²SCAN's triplet and, if that lay under 2.5 eV above, against a start with opposite spins. Warnings about magnetism can come from those. A charged cell has a uniform background, and no correction, which would nearly cancel in a barrier. There is no zero-point, thermal, spin–orbit or added dispersion term.", "known_errors": "Against measured barriers of interstitials, r²SCAN missed 13 in covalent semiconductors, mostly silicon, by 0.11 eV on average (at worst 0.75 too low); 5 of H, Li and He in TiO₂, SnO₂ and In₂O₃ by 0.42 eV on average (at worst 1.15 too low); and 10 loosely measured ones, most in nitrides, by 0.43 eV on average (at worst 1.15 too low). HSE06 did about as well. None was of a halogen or in HfO₂, ZrO₂ or Al₂O₃, and a measured barrier can include trapping or be along a harder direction. The search can miss a lower form or path. A second one, with other random starts and twice the effort, moved 3 of 97 barriers by over 0.1 eV. VASP, on the same structures, came within 0.02 eV of 18 r²SCAN barriers of closed-shell defects in hosts with a gap, on average, and 0.11 at worst.", "migration_barrier_eV": {"r2SCAN": 1.18, "HSE06": 1.18}, "r2SCAN_barrier_is_for_travel": "along [1 0 0]", "directions": {"about": "These are r²SCAN's as relaxed, and those by extent count from form A. Directions and planes are in the conventional cell, and stand for their equivalents, which together may span more dimensions than one path does. All but the lowest had a lighter search, and so are upper bounds.", "r2SCAN_barriers_by_extent_of_travel_eV": {"along [1 0 0]": 1.18, "within the (0 1 0) plane": 1.74, "in all three dimensions": 2.99}}, "path": {"about": "Structures and energies here are r²SCAN's as relaxed, before the final single points, and energies count from form A. A letter stands for all of a form's copies by symmetry, and a hop may be taken either way. Up to five of the lowest forms are listed, with those on the path. Other atoms than those named may lie well off their sites.", "forms": {"A": {"r2SCAN_energy_eV": 0.0, "is": "Li between the sites. Nearest to the guest are 5 O at 1.76 to 2.09 Å."}, "B": {"r2SCAN_energy_eV": 0.09, "is": "Li between the sites. Nearest to the guest are 5 O at 1.75 to 2.10 Å."}, "C": {"r2SCAN_energy_eV": 1.04, "is": "Li between the sites. Nearest to the guest are 4 O at 1.65 to 1.87 Å."}, "D": {"r2SCAN_energy_eV": 1.07, "is": "Li between the sites. Nearest to the guest are 4 O at 1.65 to 1.91 Å."}}, "hops": [{"hop": 1, "between": ["A", "B"], "largest_moves": "Li by 2.9 Å", "r2SCAN_energies_along_it_eV": [0.0, 0.3, 0.93, 1.04, 1.18, 0.86, 0.3, 0.09], "is_the_highest": true}, {"hop": 2, "between": ["B", "D"], "largest_moves": "Li by 1.6 Å", "r2SCAN_energies_along_it_eV": [0.09, 0.27, 0.82, 1.12, 1.07]}, {"hop": 3, "between": ["A", "D"], "largest_moves": "Li by 1.6 Å", "r2SCAN_energies_along_it_eV": [0.0, 0.21, 0.82, 1.15, 1.07]}], "a_sequence_of_hops_that_repeats": [1, 2, 3], "at_the_highest_saddle": "Nearest to the guest are 3 O at 1.66 to 1.71 Å."}, "r2SCAN_as_relaxed_by_sites_in_the_supercell_eV": {"96": 1.17, "240": 1.18, "96, for the larger cell's form and saddle": 1.17}, "structures": {"about": "The cells are the host's r²SCAN ones. The atoms are those within 4.5 Å of the guest, in Å from it, as r²SCAN relaxed them. The saddle needn't lie beside the lowest form.", "space_group": "Pc (7)", "conventional_cell_ang": [[5.079, 0.0, 0.0], [0.0, 5.051, 0.0], [-0.016, 0.0, 5.266]], "supercell_ang": [[10.173, -10.103, -5.266], [-10.173, -10.103, 5.266], [-5.046, -10.103, -10.531]], "lowest_form": ["Li 0.00 0.00 0.00", "O -0.84 0.75 -1.36", "O 1.14 -1.27 0.86", "O -1.33 -1.28 0.59", "O -0.76 1.30 1.28", "O 1.62 1.32 0.05", "Hf -0.11 -0.34 2.40", "Hf -0.12 2.50 -0.46", "O 1.17 -1.64 -1.76", "Zr 2.54 -0.31 -0.78", "Hf -0.09 -2.73 -0.43", "Zr -2.69 -0.33 -0.78", "O -1.36 -1.67 -2.02", "Hf -0.08 -0.32 -3.08", "O 1.74 0.67 -2.57", "O 1.70 0.67 2.77", "O -3.36 1.38 0.09", "Zr 2.41 2.35 1.86", "O -1.39 -1.72 3.30", "O 1.15 3.74 0.81", "O -0.81 -3.68 1.32", "Zr -2.64 2.34 1.87", "O 3.73 -1.34 0.62", "O 1.17 3.38 -1.82", "O 1.72 -3.66 0.09", "O -1.38 3.75 0.64", "O 1.15 -1.69 3.50", "Zr 2.43 -2.67 1.88", "O -0.85 0.70 3.99", "O -1.36 3.39 -2.02", "O -3.91 -1.31 0.81", "Zr -2.65 -2.69 1.87", "O -0.80 1.36 -3.96", "O -3.37 0.66 -2.55", "O -3.35 0.64 2.72"], "highest_saddle": ["Li 0.00 0.00 0.00", "O 0.43 -1.10 -1.16", "O 0.25 -0.38 1.62", "O -0.35 1.65 -0.29", "Hf -1.76 0.80 1.23", "O -2.13 -0.94 0.18", "Zr 1.09 0.70 -2.08", "Zr 1.04 -2.14 0.79", "O 2.23 1.64 -0.54", "Hf -1.53 -2.02 -1.57", "O 2.83 -1.03 0.20", "O -0.36 2.02 2.33", "Zr 0.97 3.04 0.74", "O -2.22 -0.32 -2.44", "O -2.87 1.68 -0.45", "O -0.28 -3.39 -0.30", "Zr 0.97 0.67 3.39", "O -0.27 2.07 -2.97", "O 2.22 2.03 2.12", "O -2.32 -0.31 2.86", "Hf 3.51 0.67 1.08", "Hf -1.56 3.02 -1.54", "O 0.29 -0.30 -3.74", "O 2.88 -0.32 -2.49", "O -0.28 -3.03 2.35", "O 2.81 -0.34 2.82", "O 2.28 -3.42 -0.49", "O 0.26 4.00 -1.05", "O -0.28 -3.01 -2.96", "O -2.92 2.14 2.22", "Hf 3.52 -2.02 -1.54", "O 0.25 -1.03 4.24", "O 2.29 -3.04 2.15", "O -2.80 -3.34 -0.50", "O 2.31 2.05 -3.19"]}, "warnings_in_any_run_including_those_set_aside": {"cutoff_below_recommended": "The cutoff of 420 eV is below the recommended 500 eV.", "changed_orbitals": "An atom's p, d or f electrons moved to other orbitals or atoms between two SCF runs.", "neb_end_point": "The last end point is at least 0.065 eV higher than another geometry on the same side of the energy maximum, so the barrier from this end point is underestimated.", "lost_moment": "An atom or the cell lost its initial magnetic moment."}, "run_times": ["a first look at one charge, with several r²SCAN relaxations side by side, in our DFT code (97 atoms): 274 s on 16 vCPUs (AMD EPYC).", "a stretch of the search, which is many r²SCAN relaxations and elastic bands, in our DFT code, 3 runs (97 to 241 atoms): 1,402 to 6,319 s each on 16 vCPUs (AMD EPYC).", "r²SCAN single point, in our DFT code, 2 runs (97 atoms): 26 to 27 s each on 16 vCPUs (AMD EPYC).", "r²SCAN single point, at the higher cutoff and on the finer mesh, in our DFT code, 5 runs (241 atoms): 86 to 108 s each on 16 vCPUs (AMD EPYC).", "relaxations in r²SCAN and then in HSE06, in our DFT code, 2 runs (97 atoms): 96 to 103 s each on 16 vCPUs (AMD EPYC).", "elastic bands in r²SCAN and then in HSE06, with their ends' relaxations, in our DFT code, 3 runs (97 atoms): 432 to 600 s each on 16 vCPUs (AMD EPYC).", "HSE06 single point, in our DFT code (97 atoms): 72 s on 16 vCPUs (AMD EPYC).", "r²SCAN single points that test a closed shell against spin-polarised states, in our DFT code, 3 runs (97 to 241 atoms): 78 to 260 s each on 16 vCPUs (AMD EPYC)."]}